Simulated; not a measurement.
{"reaction": "IrI4 → IrI3 + I", "what": "Loss of I from iridium tetraiodide as a radical, in the gas", "about": "Each species is calculated as one uncharged molecule in vacuum, in its lowest form found, whatever its form in a real solid, liquid or vapour. Molecules are chosen to fill series, and some have never been made.", "series": ["Loss of I from MI4 as a radical, in the gas", "Loss of X from IrX4 as a radical, in the gas", "Loss of I from IrIₙ as a radical, in the gas"], "method": {"program": "The DFT code, in Gaussian basis sets, with all electrons and scalar relativity (X2C).", "structures": "Shapes, conformers and spins were searched with the learned potential OrbMol-v2. The lowest few of each spin were then relaxed in PBE0-D3(BJ), which also gave the harmonic vibrations. That used x2c-TZVPPall on C and H, and the energies' basis on other atoms.", "energies": "Single points on those structures, each with a search for lower electronic states, in x2c-TZVPPall (quadruple zeta from K on) with added diffuse functions, and with no counterpoise correction. Open shells are unrestricted, and so is a singlet where that lowers it. Each species has the spin that is lowest in ωB97M-V, which is the main method. ωB97M(2) is a double hybrid. Its second-order term can fail badly for a partly filled d shell, above all in the first row.", "CCSD(T)": "On restricted Hartree–Fock orbitals, in x2c-TZVPPall, plus MP2's change on going to x2c-QZVPPall with added diffuse functions. Hf to Hg instead have cc-pwCVTZ-PP and cc-pwCVQZ-PP, with core potentials. The valence is correlated, with any shells just under it, and the rest is frozen. It isn't extrapolated to a complete basis. Where CCSD(T)'s reference wasn't Hartree–Fock's lowest determinant, both runs of MP2 kept that reference, by maximum overlap. ", "thermal_terms": "An ideal gas at 1 bar, of rigid rotors with PBE0-D3(BJ)'s unscaled harmonic vibrations. The entropy of modes under about 100 cm⁻¹ is damped by Grimme's formula. Only one conformer counts, so entropies and free energies of floppy molecules are rough. All the methods share these terms, and the spin–orbit shift.", "charges_and_bond_orders": "Intrinsic charges and spin populations come from the DFT code's own form of intrinsic atomic orbitals, and bond orders are Wiberg–Mayer indices in similar orbitals.", "spin_orbit_coupling": "Its shift is that of self-consistent two-component PBE0, in a triple-zeta basis with spin–orbit core potentials on heavy atoms. A light degenerate radical has its first-order lowering instead, and a free F, Cl or Br atom has its hydride's shift plus that lowering (an atom's from the DFT code's built-in PBE atom)."}, "check_against_measurements": "This reaction counts as unchecked, as the check had too few cases like it. On 30 measured transition metals' bond enthalpies (nearly all to F, Cl or methyl, and none of them to Zr or Hf), ωB97M-V is off by a mean of 18 kJ/mol (4.8%), and passes the marks that were set beforehand.", "check_of_the_search": "Of 139 random reactions that were searched again, with 2.5 times the effort and other random starts, 0 of 263 species and 2 of 32 saddles came out over 4 kJ/mol lower. The largest fall in a barrier was 41 kJ/mol (13%). The reaction enthalpies moved by a mean of 0.1 kJ/mol (0.04%). That leaves out 1 whose repeat hadn't ended.", "doubts": ["Some of these results are doubtful; see the notes after them."], "products_less_reactants": {"enthalpy_at_298_K_kJ_per_mol": {"ωB97M-V": 136.0, "PBE0-D3(BJ)": 162.8, "r²SCAN-D4": 169.6, "ωB97M(2)": 171.3, "CCSD(T)": 158.4}, "agreement": "The 5 values agree on its sign. They span 35 kJ/mol, or 26% of ωB97M-V's.", "its_parts_kJ_per_mol": {"ωB97M-V electronic energy": 175.6, "spin–orbit shift": -38.1, "PBE0-D3(BJ) zero-point energy": -1.4, "heating to 298 K": 0.0}, "PBE0-D3(BJ)_entropy_at_298_K_J_per_mol_K": 131, "ωB97M-V_Gibbs_energy_at_1_bar_kJ_per_mol": {"298 K": 97, "500 K": 69, "700 K": 40}, "D3(BJ)_dispersion's_part_of_PBE0's_value_kJ_per_mol": 15.4}, "the_broken_bond_in_PBE0-D3(BJ)": {"ligand": "I", "distances_Å": {"Ir–I": 2.526}, "bond_order": 0.81, "relaxed_force_constant_N_per_m": 192, "ligand's_intrinsic_charge_e": -0.18, "ligand's_Bader_charge_e": -0.12, "electronic_energy_to_part_the_unrelaxed_fragments_kJ_per_mol": 274, "their_relaxation_afterwards_kJ_per_mol": {"the rest": -72, "the ligand": 0}}, "ceilings_on_the_rate": {"method": "A rough ceiling, as no path was searched: the equilibrium constant, times the rate at which the two products would rejoin if every collision of hard spheres 5 Å across did so, and at most kT/h. A barrier to rejoining, a change of spin or the need to line up makes the real rate lower, perhaps by powers of ten. It's the forward rate alone, in the high-pressure limit, so a small molecule at a reactor's pressure can be far slower, and a surface far faster. The rates aren't checked against measurements, and an error of 10 kJ/mol changes one 8-fold at 300 °C. The methods share their entropies, whose error can be tenfold too, and isn't in the spread.", "200 °C": {"log10_of_the_rate_per_s": {"ωB97M-V": 1.6, "PBE0-D3(BJ)": -1.4, "r²SCAN-D4": -2.1, "ωB97M(2)": -2.3, "CCSD(T)": -0.9}, "spread_across_methods_in_powers_of_ten": 3.9, "in_ωB97M-V": {"set_by": "the products' parting", "ΔH_kJ_per_mol": 135, "log10_of_the_prefactor_of_exp(−ΔH/RT)_per_s": 16.5}}, "300 °C": {"log10_of_the_rate_per_s": {"ωB97M-V": 4.2, "PBE0-D3(BJ)": 1.8, "r²SCAN-D4": 1.2, "ωB97M(2)": 1.0, "CCSD(T)": 2.2}, "spread_across_methods_in_powers_of_ten": 3.2, "in_ωB97M-V": {"set_by": "the products' parting", "ΔH_kJ_per_mol": 135, "log10_of_the_prefactor_of_exp(−ΔH/RT)_per_s": 16.5}}, "400 °C": {"log10_of_the_rate_per_s": {"ωB97M-V": 6.1, "PBE0-D3(BJ)": 4.0, "r²SCAN-D4": 3.5, "ωB97M(2)": 3.4, "CCSD(T)": 4.4}, "spread_across_methods_in_powers_of_ten": 2.7, "in_ωB97M-V": {"set_by": "the products' parting", "ΔH_kJ_per_mol": 135, "log10_of_the_prefactor_of_exp(−ΔH/RT)_per_s": 16.5}}}, "species": [{"species": "IrI4", "name": "iridium tetraiodide", "formula": "I4Ir", "spin": "doublet", "⟨S²⟩_in_ωB97M-V": 0.759, "spins_tried": ["doublet", "quartet", "sextet"], "electronic_energies_of_other_low_spins_over_this_one_kJ_per_mol": {"quartet": {"ωB97M-V": 40.8, "PBE0-D3(BJ)": 28.9, "r²SCAN-D4": 24.1, "ωB97M(2)": 49.1}}, "starts_relaxed": {"by the learned potential": 42, "by DFT, until clearly higher": 18}, "in_PBE0-D3(BJ)": {"bonds_to_the_centre": [{"ligand": "I", "count": 2, "distances_Å": {"Ir–I": 2.498}, "bond_order": 0.92, "relaxed_force_constant_N_per_m": 216, "ligand's_intrinsic_charge_e": -0.04}, {"ligand": "I", "count": 2, "distances_Å": {"Ir–I": 2.526}, "bond_order": 0.81, "relaxed_force_constant_N_per_m": 192, "ligand's_intrinsic_charge_e": -0.18}], "angles_degrees": {"I–Ir–I": [102, 103, 138]}, "centre's_charge_e": {"intrinsic": 0.45, "Bader": 0.23}, "centre's_intrinsic_spin_population": 0.54, "dipole_moment_D": 0.25, "highest_filled_level_eV": -6.83, "orbital_gap_eV": 2.25, "zero_point_energy_kJ_per_mol": 6.2, "entropy_at_298_K_J_per_mol_K": 451, "strongest_harmonic_infrared_bands_[cm⁻¹,km/mol]": [[179, 1], [223, 39]], "atoms_Å": "Ir 0.000 0.000 0.000; I -0.476 1.916 -1.531; I -0.819 0.865 2.227; I 2.483 0.072 0.266; I -0.350 -2.009 -1.490"}}, {"species": "IrI3", "name": "iridium triiodide", "formula": "I3Ir", "spin": "triplet", "⟨S²⟩_in_ωB97M-V": 2.022, "spins_tried": ["singlet", "triplet", "quintet"], "electronic_energies_of_other_low_spins_over_this_one_kJ_per_mol": {"singlet": {"ωB97M-V": 2.1, "PBE0-D3(BJ)": 7.9, "r²SCAN-D4": 12.7, "ωB97M(2)": -6.5}, "quintet": {"ωB97M-V": 21.4, "PBE0-D3(BJ)": 18.1, "r²SCAN-D4": 13.8, "ωB97M(2)": 30.3}}, "starts_relaxed": {"by the learned potential": 54, "by DFT, until clearly higher": 15}, "in_PBE0-D3(BJ)": {"bonds_to_the_centre": [{"ligand": "I", "count": 3, "distances_Å": {"Ir–I": 2.482}, "bond_order": 0.95, "relaxed_force_constant_N_per_m": 212, "ligand's_intrinsic_charge_e": -0.15}], "angles_degrees": {"I–Ir–I": [106, 149]}, "centre's_charge_e": {"intrinsic": 0.36, "Bader": 0.25}, "centre's_intrinsic_spin_population": 1.27, "dipole_moment_D": 0.39, "highest_filled_level_eV": -6.78, "orbital_gap_eV": 2.33, "zero_point_energy_kJ_per_mol": 4.8, "entropy_at_298_K_J_per_mol_K": 401, "strongest_harmonic_infrared_bands_[cm⁻¹,km/mol]": [[183, 1], [227, 5], [239, 51]], "atoms_Å": "Ir 0.000 0.000 0.000; I 1.340 -0.901 -1.884; I 0.066 2.470 -0.247; I -1.376 -0.438 2.018"}}, {"species": "I", "name": "iodine atom", "formula": "I", "smiles": "[I]", "spin": "doublet", "⟨S²⟩_in_ωB97M-V": 0.753}], "notes_on_the_results": {"doubts": ["The methods disagree on the spin of IrI3: the singlet is lower in ωB97M(2). Every value is for the triplet.", "The DFT code warned of IrI3 in CCSD(T) (reference not lowest), so that method's value is less sure."]}, "run_times": ["search over shapes, conformers and spins, with the learned potential OrbMol-v2, 2 runs (4 to 5 atoms): 19 to 52 s each on 4 vCPUs (AMD EPYC).", "PBE0-D3(BJ) relaxations and vibrations, in the DFT code, 2 runs (4 to 5 atoms): 7,726 to 10,572 s each on 8 vCPUs (AMD EPYC).", "single points in four functionals, with PBE0's charges and bond orders, in the DFT code, 5 runs (4 to 5 atoms): 262 to 513 s each on 8 vCPUs (AMD EPYC).", "PBE0-D3(BJ) relaxations and vibrations, in the DFT code (1 atoms): 6 s on 4 vCPUs (AMD EPYC).", "single points in four functionals, with PBE0's charges and bond orders, in the DFT code (1 atoms): 7 s on 4 vCPUs (AMD EPYC).", "PBE0 single points without and with spin–orbit coupling, in the DFT code (5 atoms): 124 s on 8 vCPUs (AMD EPYC).", "CCSD(T) in a triple-zeta basis, and MP2 in a quadruple-zeta one, in the DFT code (5 atoms): 93 s on one H200.", "PBE0 single points without and with spin–orbit coupling, in the DFT code, 2 runs (1 to 4 atoms): 4 to 137 s each on 4 vCPUs (AMD EPYC).", "CCSD(T) in a triple-zeta basis, and MP2 in a quadruple-zeta one, in the DFT code, 2 runs (4 atoms): 1,831 to 3,221 s each on 16 vCPUs (AMD EPYC, Intel Xeon).", "CCSD(T) in a triple-zeta basis, and MP2 in a quadruple-zeta one, in the DFT code (1 atoms): 5 s on 4 vCPUs (AMD EPYC).", "PBE0-D3(BJ) single points of the two unrelaxed fragments, in the DFT code (4 atoms): 96 s on 4 vCPUs (AMD EPYC)."]}